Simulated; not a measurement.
{"formula": "Sn", "space_group": "Fd-3m", "property": "relaxed structure and ground state", "method": {"name": "r²SCAN+rVV10", "program": "dft", "spin_orbit_shift_from": {"band gap": "r²SCAN+rVV10+SOC"}, "in_general": "The crystal is relaxed with density functional theory in a plane-wave PAW code, using r²SCAN+rVV10, with spin. That is r²SCAN, a meta-GGA functional, with the nonlocal rVV10 term for dispersion forces. DFT starts from a learned potential's guess (PET-MAD or PET-OMat) where that lies near the starting structure, and from the starting structure too where the guess goes far. A few collinear magnetic orders are tried wherever a moment survives, and the relaxation keeps the starting symmetry unless such an order lowers it. All this is at 0 K, for perfectly ordered crystals, without zero-point energy, spin–orbit coupling or a Hubbard U."}, "notes": ["Formation energy: 0.000 eV per atom, from grey Sn (space group Fd-3m)."], "structure": {"origin_choice": 2, "cell": {"a": 6.533}, "sites": [["Sn", "8a", 0.125, 0.125, 0.125]], "relaxed_in": "r²SCAN+rVV10", "starting_structure": "a measured one from the Crystallography Open Database", "before_relaxation": {"space_group": "Fd-3m", "origin_choice": 2, "cell": {"a": 6.491}, "sites": [["Sn", "8a", 0.125, 0.125, 0.125]]}}, "values": {"volume_Å3_per_atom": 34.85, "density_g_per_cm3": 5.66, "formation_energy_eV_per_atom": 0.0, "cohesive_energy_eV_per_atom": 3.47, "band_gap_eV": 0.0, "formation_energy_with_spin_orbit_eV_per_atom": 0.0, "band_gap_with_spin_orbit_eV": 0.0, "magnetic_order": "none"}, "measured": ["Measured at an unlisted temperature: a = 6.491 Å (Wyckoff, Crystal Structures, volume 1, 1963; COD 9008568). The relaxed volume is 1.9% larger."], "notes_on_the_results": {"notes": ["Relaxed Sn: space group Fd-3m, 2 atoms in the primitive cell, 34.85 Å³ per atom, 5.66 g/cm³", "Neighbours: Sn has 4 Sn at 2.83 Å [tetrahedron].", "Magnetism: no moments survive from a start with parallel spins.", "Band gap (r²SCAN+rVV10): none, or under 0.05 eV, as the valence and conduction bands touch or nearly do. The density of states at the Fermi level, averaged over about 0.1 eV, is under 0.02 per eV per atom.", "Band gap in r²SCAN+rVV10, with spin–orbit coupling: none, as the valence and conduction bands overlap by at least 0.14 eV. Without it there is none, as they touch. The coupling hardly changes the density of states at the Fermi level.", "In r²SCAN+rVV10 the coupling hardly changes the formation energy."]}, "run_times": {"this_calculation": ["r²SCAN+rVV10 single point (2 atoms, 5×5×5 k-mesh, spin-polarised): 6 s on 4 vCPUs (Intel Xeon).", "r²SCAN+rVV10 relaxation, 2 runs (2 atoms): 20 s (11×11×11 k-mesh, 5 steps) and 32 s (15×15×15 k-mesh, 2 steps) on 4 vCPUs (Intel Xeon).", "r²SCAN+rVV10 single point with band energies, 4 runs (2 atoms, 9×9×9 k-mesh): from 4 s (bands at 108 k-points) to 9 s (bands at 332 k-points) on 4 vCPUs (Intel Xeon), summing to 21 s.", "r²SCAN+rVV10 single point with density of states (2 atoms, 2,000 k-points): 6 s on 4 vCPUs (Intel Xeon).", "r²SCAN+rVV10+SOC single point with density of states (2 atoms, 2,000 k-points): 8 s on 16 vCPUs (Intel Xeon).", "r²SCAN+rVV10+SOC single point with band energies (2 atoms, 2,000 k-points, bands at 8 k-points): 31 s on 4 vCPUs (Intel Xeon).", "Together these used 9.9 vCPU-minutes."]}}